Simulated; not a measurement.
{"formula": "BaCa2Y6O12", "space_group": "P-6", "property": "large polarons", "method": {"name": "r²SCAN, by Fröhlich's model and Feynman's solution of it, from the band masses, the Born charges and the vibrations at Γ", "program": "dft", "known_error": "In our tests on six simple semiconductors and halides, the electrons' coupling lay within 20% of the value that follows from measurements in five (listed by Devreese, arXiv:cond-mat/0004497) and was half of it in CuCl (whose measured phonon we took from memory), and holes, edges of d or f bands and compounds of Pb, Bi or Po weren't tested."}, "notes": ["Masses are in electron masses, at the polar phonons' energy from each band edge, and α is the Fröhlich coupling. The model leaves out short-range forces, which can trap a carrier whatever its α.", "The remaining notes are on the crystal's structure and ground state.", "The gap in r²SCAN is typically 20 to 30% too narrow, by our tests."], "structure": {"cell": {"a": 10.207, "c": 3.379}, "sites": [["Ba", "1a", 0, 0, 0], ["Ca", "1c", "1/3", "2/3", 0], ["Ca", "1f", "2/3", "1/3", 0.5], ["Y", "3j", 0.0008, 0.3481, 0], ["Y", "3k", 0.3471, 0.3467, 0.5], ["O", "3j", 0.1125, 0.8051, 0], ["O", "3j", 0.5288, 0.3922, 0], ["O", "3k", 0.1315, 0.5261, 0.5], ["O", "3k", 0.2777, 0.0985, 0.5]], "relaxed_in": "r²SCAN", "starting_structure": "a calculated one from the Materials Project"}, "values": {"electron_frohlich_coupling": 3.23, "electron_polaron_binding_meV": 208, "electron_polaron_mass_m_e": 2.0, "hole_frohlich_coupling": null, "hole_polaron_binding_meV": null, "hole_polaron_mass_m_e": null, "mean_longitudinal_polar_phonon_meV": 62}, "ground_state": {"method": "r²SCAN", "program": "dft", "energy_above_hull_meV_per_atom": 39, "magnetic_order": "none"}, "notes_on_the_results": {"notes": ["ε∞ is 3.92 and ε₀ is 21.6, and 1/ε∞ − 1/ε₀, as a mean over directions, is 0.209. The longitudinal polar modes that screen most lie between 49 and 78 meV.", "Electrons, at Γ: the conductivity mass is 0.75, and α uses ⟨√m⟩² = 1.0. Summed over the polar modes, α is 3.23, and with a mean phonon of 62 meV the length √(ħ/2mω) is 7.8 Å. The polaron is bound by 208 meV, and its mass is 2.0. With the band's anisotropy, the coupling adds to the polaron's mass, to first order, as α = 4.62 would in a round band. By direction and band, the masses run from about 0.29 to 3.0 or more, so one mass stands for them only roughly.", "Holes, at Γ: the conductivity mass is 6.9, and α uses ⟨√m⟩² = 5.8, over 2 bands. Summed over the polar modes, α is 7.63, and with a mean phonon of 62 meV the length √(ħ/2mω) is 3.3 Å. The polaron is bound by 563 meV, and its mass is 200. With the band's anisotropy, the coupling adds to the polaron's mass, to first order, as α = 8.74 would in a round band. The bands' mixing, which is left out, would make the polaron heavier. By direction and band, the masses run from about 1.0 to 37 or more, so one mass stands for them only roughly. The polaron's binding and mass are unsure, since so strongly coupled a carrier may well trap itself and hop, which a large polaron's model doesn't describe. Many carriers would lie further from the edge than the band was followed, so the conductivity mass and the polaron's mass are rough. None of these numbers for the holes counts as a value, since in some directions their band turns back short of the energy at which its mass is fitted, so that the fitted masses jump from one direction to the next, and since in r²SCAN another valley at M, or a flat stretch of the band, lies within 0.05 eV of their edge, and the model leaves that out.", "Each band within 0.12 eV of an edge is calculated out to 0.4 Å⁻¹ from it, and interpolated smoothly between the calculated directions. The conductivity mass is from the carriers' mean squared speed in those bands, by Boltzmann's weights. Their kT is set to two fifths of the phonons' energy, so that a parabolic band's current would be carried at that energy.", "For the coupling and the range of masses, a band is taken as a parabola in each direction, which understates α and the polaron's mass where it flattens further out. Where it doesn't reach the phonons' energy, the parabola is fitted where it comes nearest to that, and is rough. In the coupling, a split-off band counts by its Boltzmann factor at 300 K, or is left out if it's over 0.04 eV away and flat in some direction. A polaron's mass is the conductivity mass times the factor that Feynman's whole solution gives for the ellipsoid that best fits its band."]}, "run_times": {"this_property": ["r²SCAN DFPT Γ-point phonons, permittivity and Born charges with their ground state (21 atoms, 63 k-points, further k-points of its own for the field's response): 92 s on 16 vCPUs (Intel Xeon).", "r²SCAN single point with band energies (21 atoms, 63 k-points, bands at 49 k-points): 17 s on 16 vCPUs (Intel Xeon).", "r²SCAN single point with band energies, 2 runs (21 atoms, 63 k-points, bands at 7 k-points): 11 to 13 s each on 4 vCPUs (AMD EPYC).", "Together these used 31 vCPU-minutes."]}}